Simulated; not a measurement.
{"film": "amorphous In–Ga oxide (In:Ga = 3:1)", "defect": "an oxygen vacancy", "method": "Plane-wave PAW DFT in VASP 6.6.1, with the potentials In_d, Ga_d_GW, Zn, O and H, at 450 eV, in a periodic amorphous cell of about 72 metal atoms, made self-consistent at the one k-point (¼, ¼, ¼). Each run begins with a rough one in PBEsol, which in a charged cell gives a BRMIX warning, as it starts from neutral atoms. Every run is a single point at a structure that r²SCAN relaxed in our DFT code, in a cell that a learned potential had quenched. A defect's structure is a minimum from a search about one site. It needn't be the lowest there, nor its charge the stable one. The cell has one defect for about 100 O, and a uniform background cancels any charge. Its O are matched to the perfect film's by the least movement, which also names any vacant site, and a distance from the defect is from the nearest of that site and its H. r²SCAN and LAK are meta-GGAs, and HSE06 is a screened hybrid. A shift is a core electron's binding energy, as XPS sees it, less its element's mean in the perfect cell. An initial-state shift has no hole, and is that of the depth of r²SCAN's 1s level, for the metals too. A shift with the hole comes from the cost in total energy of taking an electron from one atom's O 1s, In 3d, Ga 2p or Zn 2p shell and out of the cell, while the valence electrons relax, without spin, and the atoms and the other core electrons are held. That cost less the 1s level's depth is set against its mean over eight O, or two atoms of that metal, drawn at random from the perfect cell, and the difference is added to the initial-state shift. A defect's cell is aligned with the perfect one on the levels of the half of the atoms that lie furthest from the defect. The atoms described are any hydroxyl's O, the nearest metal to any H on metal and, where electrons are trapped, the nearby metal or pair of metals whose spheres gain most s electrons in r²SCAN. Beside an H, those must also match the metals that hold the electrons in our DFT code. If that leaves no O or no metal, the most changed one is added, which is that within 4 Å whose 1s level the defect moves most, up or down. In, Ga and Zn count as bonded to O within 2.65, 2.35 and 2.5 Å, and to H within 2.45, 2.2 and 2.25, and H to O within 1.3.", "film's_making": "The film is modelled by 8 cubic, periodic and stoichiometric cells of 180 atoms, with no surface and no hydrogen of their own. A learned potential cooled each from a melt, at 10 K/ps from 1,900 to 700 K, at no pressure. r²SCAN relaxed the cells to zero pressure, though a cube keeps a shear stress of about 1 GPa, and aged them: it put a vacancy (neutral, and +2) or a proton at each O, or a hydride beside each metal atom, relaxed, undid that and relaxed again, and kept any form that was over 0.04 eV lower with no O–O or metal–metal bond. A wider search can still find lower ones. A sputtered or ALD film isn't made so, and its structure may differ.", "known_errors": "An initial-state shift can have the wrong sign beside a defect: in our first 450 or so defects, r²SCAN's hole added 0.4 to 1.0 eV at a hydroxyl, and took 0.3 to 1.0 eV from a metal with trapped electrons, 0.2 ± 0.1 from a hydride's metal and 0.1 ± 0.2 from an O beside a vacancy. Beside a charged defect that was alone, with no free carriers, the shifts would be roughly 0.2 eV higher for each positive charge and lower for each negative one, which can be 100% of them, and that isn't added. The few drawn atoms leave the zero of the shifts with a hole unsure by about 0.04 eV, or 8% of a shift of 0.5 eV. In five defects' cells, a cutoff of 600 eV or four k-points moved r²SCAN's shifts by at most 0.01 eV, or 2% of their mean size. Between gases, such shifts were within about 5% of those of PySCF with all electrons, though each metal had only two or three gases. No larger cell was tried, and no second code has repeated a film.", "lab_check": "Against hydroxyls' measured O 1s shifts in eight crystalline hydroxides and oxyhydroxides, r²SCAN's were 14% (0.16 eV) off on average, mostly too small, which passes our bar of 25%. LAK's and HSE06's were 12% off. In amorphous InGaZnO₄, ZnGa₂O₄ and ZnAl₂O₄, seven separations of O 1s from a metal's line, less the same in that metal's own oxide, were 92% (0.23 eV) off in r²SCAN, which misses that bar, though the sources themselves scatter by 0.1 to 0.3 eV. The shifts of metal–metal bonds in GaSe and InSe had the right sign and were 33% too small, but are too few for a test. No shift at a vacancy or a hydride was checked.", "series": "XPS shifts: oxygen vacancies in amorphous In–Ga oxide (In:Ga = 3:1)", "cell": {"name": "cell 8, site 134", "atoms_with_no_defect": "In54 Ga18 O108", "side_Å": 13.25, "film's_density_g/cm³": 6.51}, "charge": "0", "metals_about_the_vacant_site_in_the_perfect_film": "In2Ga", "atoms_within_4_Å_of_the_defect_or_described_below,_by_their_numbers_in_this_cell,_xyz_in_Å": "the vacant site: 0.00 0.00 0.00; In 3: -0.62 -1.46 0.21; Ga 69: 0.56 0.20 -1.53; In 13: -1.62 1.58 0.36; O 102: -0.71 0.99 2.09; O 81: 0.13 -1.78 2.18; O 152: 2.26 -0.48 -1.82; O 111: -2.42 1.01 -1.43; O 72: 0.27 1.79 -2.39; O 143: 0.79 -2.89 -0.75; O 92: -1.67 -2.12 -1.55; O 151: -2.51 -1.25 1.37; In 52: 1.77 -0.54 2.62; O 123: -0.02 -0.84 -3.15; O 119: 0.90 3.14 0.94; O 148: 3.13 -0.79 1.12; Ga 58: 0.42 2.40 2.56; In 38: 2.98 -2.11 -0.45; Ga 70: -0.02 -2.71 -2.50; In 51: -1.59 -0.85 3.29; O 154: 1.88 1.41 3.13", "atoms": [{"line": "O 1s of atom 102", "is": "the most changed O within 4 Å", "neighbours_(and_how_many_O_each_metal_has)": "Ga at 1.86 Å (4 O), In at 2.05 Å (4 O), In at 2.37 Å (6 O)", "from_the_defect_Å": 2.42, "in_the_perfect_film": "Ga at 1.84 Å (4 O), In at 2.09 Å (5 O), In at 2.30 Å (6 O)", "moved_from_there_Å": 0.4, "initial-state_shift_in_r²SCAN_eV": 0.33, "of_which_the_change_from_the_perfect_film_eV": 0.37, "shift_with_the_hole_eV": {"r²SCAN": 0.23, "LAK": 0.23, "HSE06": 0.23}}, {"line": "In 3d of atom 3", "is": "a metal with a share of the trapped electrons", "neighbours": "O at 2.13, 2.16, 2.22 and 2.23 Å; nearest metal Ga at 2.68 Å", "from_the_defect_Å": 1.6, "in_the_perfect_film": "O at 2.10, 2.12, 2.15, 2.17, 2.25 and 2.36 Å; nearest metal Ga at 2.93 Å", "moved_from_there_Å": 0.55, "s_electrons_gained_in_r²SCAN": 0.1, "initial-state_shift_in_r²SCAN_eV": 0.6, "of_which_the_change_from_the_perfect_film_eV": 0.44, "shift_with_the_hole_eV": {"r²SCAN": 0.16, "LAK": 0.17, "HSE06": 0.15}}, {"line": "Ga 2p of atom 69", "is": "a metal with a share of the trapped electrons", "neighbours": "O at 1.84, 1.85 and 2.01 Å; nearest metal In at 2.68 Å", "from_the_defect_Å": 1.64, "in_the_perfect_film": "O at 1.81, 1.82, 1.82 and 1.96 Å; nearest metal In at 3.05 Å", "moved_from_there_Å": 0.18, "s_electrons_gained_in_r²SCAN": 0.08, "initial-state_shift_in_r²SCAN_eV": 0.24, "of_which_the_change_from_the_perfect_film_eV": 0.32, "shift_with_the_hole_eV": {"r²SCAN": -0.32, "LAK": -0.36, "HSE06": -0.33}}], "other_atoms_within_4_Å": {"columns": "the atom (and its neighbours), its distance from the defect in Å, its initial-state shift in r²SCAN, and the change in that from the perfect film, in eV", "rows": ["In 13 (4 O, was 5 O) 2.29 0.70 0.42", "O 81 (In4) 2.82 0.62 -0.02", "O 152 (In3Ga) 2.94 -0.12 -0.04", "O 111 (In3) 2.99 -0.04 0.23", "O 72 (In2Ga) 3.00 -0.05 0.02", "O 143 (In3Ga) 3.09 0.37 -0.09", "O 92 (In3Ga) 3.11 -0.07 -0.11", "O 151 (In2Ga) 3.12 0.53 0.00", "In 52 (4 O) 3.21 0.23 -0.02", "O 123 (In2Ga2) 3.26 0.30 -0.06", "O 119 (In2Ga) 3.40 0.13 0.07", "O 148 (In3) 3.42 -0.16 0.02", "Ga 58 (4 O) 3.53 -0.04 0.09", "In 38 (6 O) 3.68 0.02 0.01", "Ga 70 (5 O) 3.69 0.15 -0.02", "In 51 (6 O) 3.76 0.20 0.08", "O 154 (In2Ga) 3.91 0.44 0.04"]}, "initial-state_shifts_in_r²SCAN_of_the_cell's_107_O": {"mean_change_from_the_perfect_film_of_the_12_within_4_Å_eV": 0.04, "greatest_eV": {"here": 0.73, "at_the_same_sites_in_the_perfect_film": 0.66}, "number_over_+0.8_eV": {"here": 0, "at_the_same_sites_in_the_perfect_film": 0}}, "mean_seconds_for_one_hole_on_16_vCPUs,_with_the_last_two_starting_from_r²SCAN's_orbitals": {"the start in PBEsol": 328, "r²SCAN": 450, "LAK": 671, "HSE06": 2876}, "run_times": ["r²SCAN ground state, with core levels and field gradients, in VASP, 2 runs (179 to 180 atoms): 496 to 665 s each on 16 vCPUs (AMD EPYC).", "single points with a core hole in r²SCAN, then LAK, then HSE06, in VASP, 3 runs (179 atoms): 3,776 to 4,624 s each on 16 vCPUs (AMD EPYC, Intel Xeon).", "LAK ground state, with core levels and field gradients, in VASP (179 atoms): 799 s on 16 vCPUs (Intel Xeon).", "HSE06 ground state, with core levels and field gradients, in VASP (179 atoms): 3,933 s on 16 vCPUs (AMD EPYC)."]}